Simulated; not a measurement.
{"formula": "(C3H6O)(Br2)", "space_group": "C2/c", "property": "band gap", "method": {"name": "HSE06, without phonons or spin–orbit coupling, but for the values that name the coupling", "program": "dft", "known_error": ""}, "notes": ["HSE06's band edges were sought on its k-mesh, at points where the ground state's bands lie at or near their edges, and where its own levels pointed to a narrower gap. So a place that symmetry doesn't fix is usually taken from those bands, and is only rough.", "Coordinates of k are in the reciprocal axes of the conventional cell."], "structure": {"cell": {"a": 7.605, "b": 7.216, "c": 11.429, "beta": 101.01}, "sites": [["C", "4e", 0, 0.2234, 0.25], ["C", "8f", 0.1292, 0.33, 0.3398], ["H", "8f", 0.0603, 0.3671, 0.4124], ["H", "8f", 0.1676, 0.4592, 0.3021], ["H", "8f", 0.2467, 0.2474, 0.3762], ["O", "4e", 0, 0.0529, 0.25], ["Br", "8f", 0.1718, 0.1538, 0.9239]], "relaxed_in": "r²SCAN+rVV10", "starting_structure": "a measured one, of the deuterated compound, from the Crystallography Open Database"}, "values": {"band_gap_eV": 3.63, "gap_type": "indirect", "valence_top_at": "zone-boundary point k = (1, 0, 0)", "conduction_bottom_at": "near k = (0.3, 0, −0.32)", "least_direct_gap_eV": 3.69, "least_direct_gap_at": "near k = (0.23, 0, −0.24)", "band_gap_with_spin_orbit_eV": 3.56}, "ground_state": {"method": "r²SCAN+rVV10", "program": "dft", "energy_above_hull_meV_per_atom": 156, "band_gap_eV": 2.61, "magnetic_order": "none"}, "notes_on_the_results": {"notes": ["The gap with spin–orbit coupling is HSE06's, less the 0.07 eV that the coupling takes from the gap in r²SCAN on this structure.", "The remaining notes are on the crystal's structure and ground state.", "Its volume ends 6% smaller than in the measured structure from which it began. The calculation leaves out thermal and zero-point expansion."]}, "run_times": {"this_property": ["HSE06 single point with band energies (24 atoms, 30 k-points, bands at 8 k-points): 16 s on 16 vCPUs (AMD EPYC).", "r²SCAN single point (24 atoms, 30 k-points): 7 s on 4 vCPUs (Intel Xeon).", "r²SCAN single point (24 atoms, 120 k-points): 7 s on 16 vCPUs (AMD EPYC).", "r²SCAN single point with band energies, 2 runs (24 atoms, 30 k-points): 6 s (bands at 75 k-points) and 6 s (bands at 35 k-points) on 16 vCPUs (AMD EPYC).", "r²SCAN+SOC single point with band energies (24 atoms, 30 k-points, with a search for the band edges over many further k-points): 14 s on 16 vCPUs (AMD EPYC).", "Together these used 14 vCPU-minutes.", "Of these, the runs added for a study of the band edges with spin–orbit coupling (methods run: r²SCAN, r²SCAN+SOC) used 9.3 vCPU-minutes.", "A calculation may also rest on runs that weren't added for it."]}}